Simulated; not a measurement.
{"formula": "Mn3Sb(PO4)4", "space_group": "Cm", "property": "band gap", "method": {"name": "HSE06, without phonons or spin–orbit coupling", "program": "dft", "known_error": "In our tests on 44 magnetic insulators of 3d metals, HSE06 missed the measured gap, mostly an edge of absorption, by 0.7 eV on average, and was usually too wide."}, "notes": ["Whether the gap is direct is judged in the zone of the magnetic cell, which is twice as large as the crystal's primitive cell and folds its bands.", "HSE06 can hold up moments and open a false gap in a compound that is really a metal, as many with one d electron or a mixed valence are.", "HSE06 with spin–orbit coupling isn't set up here for magnets.", "Spin–orbit coupling, which is left out, may change this gap.", "The remaining notes are on the crystal's structure and ground state.", "r²SCAN+U can choose the wrong magnetic order, or give one to a crystal that really has none."], "caution": "The crystal's structure or ground state is in some doubt; see the notes after the results.", "values": {"band_gap_eV": 0.2, "gap_type": "indirect, but nearly direct", "least_direct_gap_eV": 0.22, "band_gap_with_spin_orbit_eV": null, "sizes_of_the_largest_moments_within_atomic_spheres_μB": {"Mn": 3.98}}, "structure": {"cell": {"a": 9.763, "b": 12.177, "c": 10.83, "beta": 114.83}, "sites": [["Mn", "2a", 0, 0, 0], ["Mn", "2a", 0.4829, 0, 0.9947], ["Mn", "4b", 0.1204, 0.2491, 0.4314], ["Mn", "4b", 0.2017, 0.2516, 0.9277], ["Sb", "2a", 0.4245, 0, 0.5014], ["Sb", "2a", 0.9049, 0, 0.5063], ["P", "2a", 0.0492, 0, 0.3148], ["P", "2a", 0.1646, 0, 0.8143], ["P", "2a", 0.5258, 0, 0.2942], ["P", "2a", 0.6646, 0, 0.8145], ["P", "4b", 0.0498, 0.2487, 0.1097], ["P", "4b", 0.4557, 0.2382, 0.6314], ["O", "2a", 0.016, 0, 0.8321], ["O", "2a", 0.1256, 0, 0.6616], ["O", "2a", 0.2206, 0, 0.3504], ["O", "2a", 0.4167, 0, 0.1469], ["O", "2a", 0.5173, 0, 0.8297], ["O", "2a", 0.6245, 0, 0.6559], ["O", "2a", 0.6864, 0, 0.3123], ["O", "2a", 0.965, 0, 0.1619], ["O", "4b", 0.0034, 0.2537, 0.7839], ["O", "4b", 0.0053, 0.0974, 0.3841], ["O", "4b", 0.0894, 0.3489, 0.0432], ["O", "4b", 0.0873, 0.1491, 0.0386], ["O", "4b", 0.0926, 0.2582, 0.6015], ["O", "4b", 0.1463, 0.2457, 0.2617], ["O", "4b", 0.2642, 0.3995, 0.8792], ["O", "4b", 0.2626, 0.101, 0.8833], ["O", "4b", 0.336, 0.3235, 0.5502], ["O", "4b", 0.3615, 0.1272, 0.5739], ["O", "4b", 0.3826, 0.2517, 0.0853], ["O", "4b", 0.4919, 0.0957, 0.3803]], "relaxed_in": "r²SCAN+U (U = 1.7 eV on Mn)", "starting_structure": "a calculated one from the Materials Project"}, "ground_state": {"method": "r²SCAN+U", "program": "dft", "energy_above_hull_meV_per_atom": 69, "band_gap_eV": 0.0, "magnetic_order": "antiferromagnetic", "kind_of_order_is_decided_in_this_method": false}, "notes_on_the_results": {"notes": ["The remaining notes are on the crystal's structure and ground state.", "The magnetic order is undecided, since the lowest states are too close to rank with confidence.", "The crystal comes out as a metal with its U, which suits insulators: a U favours moments, and an order of charges or orbitals that would open a gap can be missed.", "The ground state leaves out spin–orbit coupling, which would change its few states at the Fermi level."]}, "run_times": {"this_property": ["HSE06 single point with band energies, 3 runs (96 atoms, 6 k-points, spin-polarised): from 4.8 min (bands at 2 k-points) to 9.9 min (bands at 5 k-points) on 32 vCPUs (Intel Xeon), summing to 21 min.", "PBEsol+U single point, 2 runs (96 atoms, 4 k-points, spin-polarised): 17 to 21 s each on 16 vCPUs (Intel Xeon).", "PBEsol+U search for the lowest filling of the orbitals (96 atoms, 4 k-points, spin-polarised, light settings): 5.6 min on 16 vCPUs (Intel Xeon).", "Together these used 13 vCPU-hours."]}}